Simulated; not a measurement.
{"formula": "Hf3VIn2C2", "space_group": "P3m1", "property": "electric field gradients and quadrupole couplings", "method": {"name": "r²SCAN", "program": "dft", "known_error": "In our tests on 74 crystals, none a known magnet or with a U, 83 quadrupole couplings lay typically 10% from the measured ones, but small ones can be far off, and in four salts with nearly degenerate d orbitals Fe's Mössbauer splittings were mostly 1.6 to 3 times too large."}, "notes": ["The gradients are for atoms at rest. Vzz is the tensor's principal value of largest size. A coupling is the size of eQVzz/h, for the isotope's tabulated quadrupole moment Q (Stone, IAEA, INDC(NDS)-0833, 2021). A site's number counts its element's sites in the structure's order.", "Spin–orbit coupling is left out, which can move the gradients at and beside Hf and In. In our tests it moved some heavy elements' by next to nothing, and Bi's in Bi₂Se₃ by over half.", "The gradients are those of the magnetic state, whose order, uneven filling of the orbitals or slight distortion can give a site a gradient or an asymmetry that the structure's symmetry forbids. Where it makes a site's atoms differ, the largest is given. An NQR line leaves out the hyperfine field of that order, which would split it.", "The remaining notes are on the crystal's structure and ground state.", "r²SCAN can give a metal moments that are too large, or that the real one lacks, and can choose the wrong order."], "caution": "The crystal's structure or ground state is in some doubt; see the notes after the results.", "values": {"sites": {"Hf1": {"Vzz_1e21_V_per_m2": 15.5, "asymmetry": 0.09, "isotope": "177Hf", "quadrupole_coupling_size_MHz": 1265, "highest_NQR_line_MHz": 271}, "Hf2": {"Vzz_1e21_V_per_m2": 12.6, "asymmetry": 0.04, "isotope": "177Hf", "quadrupole_coupling_size_MHz": 1028, "highest_NQR_line_MHz": 220}, "Hf3": {"Vzz_1e21_V_per_m2": 13.4, "asymmetry": 0.04, "isotope": "177Hf", "quadrupole_coupling_size_MHz": 1093, "highest_NQR_line_MHz": 234}, "V": {"Vzz_1e21_V_per_m2": 1.39, "asymmetry": 0.79, "isotope": "51V", "quadrupole_coupling_size_MHz": 1.75, "highest_NQR_line_MHz": 0.35}, "In1": {"Vzz_1e21_V_per_m2": -24.2, "asymmetry": 0.01, "Vzz_axis": "along c", "isotope": "115In", "quadrupole_coupling_size_MHz": 451, "highest_NQR_line_MHz": 75.2}, "In2": {"Vzz_1e21_V_per_m2": -25.3, "asymmetry": 0.01, "Vzz_axis": "along c", "isotope": "115In", "quadrupole_coupling_size_MHz": 472, "highest_NQR_line_MHz": 78.6}, "C1": {"Vzz_1e21_V_per_m2": 0.3, "asymmetry": 0.19}, "C2": {"Vzz_1e21_V_per_m2": -0.13, "asymmetry": 0.77}}}, "structure": {"cell": {"a": 3.265, "c": 14.426}, "sites": [["Hf", "1a", 0, 0, 0], ["Hf", "1a", 0, 0, 0.3467], ["Hf", "1b", "1/3", "2/3", 0.5177], ["V", "1b", "1/3", "2/3", 0.8488], ["In", "1a", 0, 0, 0.691], ["In", "1b", "1/3", "2/3", 0.1738], ["C", "1c", "2/3", "1/3", 0.4316], ["C", "1c", "2/3", "1/3", 0.9163]], "relaxed_in": "r²SCAN", "starting_structure": "a calculated one from the Open Quantum Materials Database"}, "ground_state": {"method": "r²SCAN", "program": "dft", "energy_above_hull_meV_per_atom": 45, "magnetic_order": "antiferromagnetic"}, "notes_on_the_results": {"notes": ["By Löwdin's projections, In1's p orbital along the axis of Vzz holds 1.04 electrons, and the two across it 0.64 each on average; In2's p orbital along the axis of Vzz holds 1.06 electrons, and the two across it 0.64 each on average. These counts move charge from anions to cations, so they compare only between sites with like neighbours, and to about 0.03 electron. In our tests such counts followed large changes of a gradient, but not always those of about 10%.", "At Hf1, Hf2, Hf3, V, C1 and C2, a coarser mesh of k-points may change the gradient by up to a quarter, or by 0.04 × 10²¹ V/m² where it is small.", "The remaining notes are on the crystal's structure and ground state.", "In its magnetic order, a distortion shifts atoms by up to 0.01 Å, which is averaged out in the structure that is given."]}, "run_times": {"this_property": ["r²SCAN single point with electric field gradients, 2 runs (16 atoms, spin-polarised): 2.5 min (336 k-points) and 4.5 min (672 k-points) on 16 vCPUs (AMD EPYC).", "r²SCAN single point (16 atoms, 486 k-points, spin-polarised): 5.0 min on 16 vCPUs (AMD EPYC).", "Together these used 3.2 vCPU-hours."]}}